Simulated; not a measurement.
{"formula": "Np", "space_group": "Pnma", "property": "phonon-limited electrical resistivity", "method": {"name": "Harmonic phonons and their coupling to the electrons by linear response in r²SCAN, without spin–orbit coupling, and then the Boltzmann equation, whose result our own script scales to the converged plasma energy", "program": "dft", "known_error": "In our tests it gave 0.8 to 1.4 times the measured resistivities of 15 elements, and over twice that of Cd, but no crystal in those tests has f electrons among its bands. None of those had U or a heavier element."}, "notes": ["The mesh of phonons stands for a supercell 11 Å wide. The electrons' smearing of 0.4 eV, with which the phonons were calculated, can hide a weak charge-density wave. For the sums over the Fermi surface, the phonons and their coupling were interpolated onto a much denser mesh.", "The resistivity that is given without an axis is the inverse of the conductivity's mean over directions, the mean free path is a mean too, and the plasma energy a root mean square.", "r²SCAN treats the f electrons of Np as ordinary band electrons, which is wrong where they are nearly localised. Their repulsion, which is left out, makes them heavier and scatters the carriers, so the real resistivity may be several times higher. Spin–orbit coupling is left out, which may matter with Np.", "In our tests on 20 superconductors, λ in r²SCAN was typically 1.5 times the value inferred from experiment.", "The remaining notes are on the crystal's structure and ground state.", "DFT can miss strong correlation in the 5f bands of neptunium, so the real states at the Fermi level may be quite different."], "caution": "Some of these results are doubtful; see the notes after them.", "values": {"resistivity_300K_microohm_cm": 81, "resistivity_by_axis_300K_microohm_cm": {"a": 89, "b": 76, "c": 80}, "resistivity_rise_300K_percent_per_K": 0.35, "resistivity_77K_microohm_cm": 15, "resistivity_of_8nm_wire_along_best_of_three_axes_300K_microohm_cm": 87, "current_weighted_mean_free_path_300K_nm": 1.8, "drude_lifetime_300K_fs": 9.5, "electronic_thermal_conductivity_by_wiedemann_franz_300K_W_per_m_K": 9.0, "plasma_energy_eV": 2.5, "plasma_energy_by_axis_eV": {"a": 2.4, "b": 2.6, "c": 2.6}, "root_mean_square_fermi_speed_1e6_m_per_s": 0.14, "states_of_both_spins_at_fermi_level_per_eV_per_atom": 2.15, "electron_phonon_coupling_lambda": 0.5, "transport_electron_phonon_coupling": 0.5, "phonon_energy_below_which_half_of_the_transport_coupling_lies_meV": 13, "phonon_energy_below_which_half_of_the_resistivity_at_77K_lies_meV": 12}, "measured": ["The measured resistivity is 122 μΩ cm, at 295 K (quoted by Wikipedia).", "A measured resistivity includes scattering by defects, and in a magnet by spins.", "Measured: resistivity 123 μΩ cm (α, value at 300 K minus value at 4 K).", "Measured: resistivity 122 μΩ cm (α-Np, 293 K).", "Measured: resistivity 118 μΩ cm (293 K).", "Measured: resistivity 118 μΩ cm (295 K, residual resistivity subtracted).", "Measured: resistivity 122 μΩ cm (orthorhombic, 298 K).", "Measured: resistivity 120 μΩ cm (orthorhombic)."], "structure": {"cell": {"a": 6.581, "b": 4.632, "c": 4.769}, "sites": [["Np", "4c", 0.0491, 0.25, 0.2234], ["Np", "4c", 0.319, 0.25, 0.8704]], "relaxed_in": "r²SCAN", "starting_structure": "a measured one from the Crystallography Open Database"}, "ground_state": {"method": "r²SCAN", "program": "dft", "energy_above_hull_meV_per_atom": 0, "magnetic_order": "none"}, "notes_on_the_results": {"notes": ["In μΩ cm, the resistivity is 1207 times the transport coupling, λ_tr, over the square of the plasma energy in eV, times 0.97 for how fully 300 K excites the phonons, and times 0.87 for the rest: the current favours the states that scatter least, and the bands change within kT of the Fermi level. The rise with temperature and the value at 77 K are by Ziman's formula, which at 77 K lay 10 to 80% above the full Boltzmann equation in our tests.", "The mean free path is so short that a real crystal's resistivity would begin to saturate, below the value given. The wire is a square one along b, the best of three directions at right angles, whose walls scatter every electron diffusely. Wires in other directions may differ: in our two tests on cubic metals, they gave up to 7% more in NiAl, and about twice as much in ReO₃.", "The mean free path isn't scaled to the converged plasma energy, and its convergence with the mesh for the Fermi surface wasn't checked. With an eighth of the points on the mesh for the Fermi surface, the resistivity comes out within 1%, and the wire's differs by 1%. The full mesh's density of states is within 3% of the converged one. The phonons' own mesh wasn't refined. At q = (0.5, 0, 0), q = (0.5, 0, 0.5), q = (0.5, 0.5, 0) and q = (0.5, 0.5, 0.5) in the reciprocal axes of the cell that is given, where a distortion would double the primitive cell, the phonons are merely interpolated, so an instability there could be missed.", "The remaining notes are on the crystal's structure and ground state.", "Its volume ends 5% smaller than in the measured structure from which it began, which is beyond the usual error."]}, "run_times": {"this_property": ["r²SCAN single point, 2 runs (8 atoms): 24 s (72 k-points) and 1.8 min (640 k-points) on 4 vCPUs (Intel Xeon).", "r²SCAN relaxation (8 atoms, 240 k-points, 4 steps): 42 s on 16 vCPUs (Intel Xeon).", "r²SCAN DFPT electron–phonon coupling with its ground state, Boltzmann resistivity and Eliashberg equations (8 atoms, 216 k-points, 8-point q-mesh, 4,096-point fine k- and q-mesh): 70 min on 60 vCPUs (Intel Xeon).", "Together these used 71 vCPU-hours."]}}